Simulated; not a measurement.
{"formula": "Cs3Sb2I9", "space_group": "P-3m1", "property": "the gap and the moments in a hybrid functional", "method": {"name": "a hybrid functional, starting from the crystal as relaxed in r²SCAN+rVV10", "program": "dft", "settings": {"hybrid": "r2SCANh"}, "run_in": "r²SCANh", "as_run": ["The DFT code calculated the crystal as relaxed in r²SCAN+rVV10, with no atom moved, in r²SCANh, which has 10% exact exchange at every range, with the rest of exchange and correlation from r²SCAN."], "in_general": "Bands and any moments are made self-consistent in the hybrid from the ground state's magnetic order, with atoms held and without spin–orbit coupling. The less a crystal screens, the more exact exchange it needs. In our tests against 125 nonmagnetic solids' measured gaps, HSE06 was mostly nearer where PBE0 gave under 5 eV, which averaged 0.5 too wide. PBE0 was nearer above. Beyond 6.5 eV both fell short. The DFT code gives the levels and the moments, and our own scripts find the band edges among them.", "caveats": ["Spin–orbit coupling, which is left out, may narrow this gap. In our tests on 207 iodides, pooled over methods from PBE and r²SCAN to hybrids and G₀W₀, it took 0.2 eV off the gap in the median, and up to 0.5."]}, "notes": ["The DFT code calculated the crystal as relaxed in r²SCAN+rVV10, with no atom moved, in r²SCANh, which has 10% exact exchange at every range, with the rest of exchange and correlation from r²SCAN."], "values": {"band_gap_by_r²SCANh_in_eV": 1.93}, "structure": {"cell": {"a": 8.39, "c": 10.364}, "sites": [["Cs", "1a", 0, 0, 0], ["Cs", "2d", "1/3", "2/3", 0.3294], ["Sb", "2d", "1/3", "2/3", 0.8105], ["I", "3e", 0.5, 0, 0], ["I", "6i", 0.1656, 0.8344, 0.6614]], "relaxed_in": "r²SCAN+rVV10", "starting_structure": "a measured one from the Crystallography Open Database"}, "notes_on_the_results": {"notes": ["Band gap (r²SCANh): 1.93 eV, indirect, from a point near k = (0.13, 0.07, 0) to Γ. At their nearest, the two edges' k-points lie 0.15 Å⁻¹ apart. The least direct gap is 1.97 eV, at Γ. Spin–orbit coupling, which is left out, may narrow this gap. In our tests on 207 iodides, pooled over methods from PBE and r²SCAN to hybrids and G₀W₀, it took 0.2 eV off the gap in the median, and up to 0.5. r²SCAN+rVV10's own gap is 1.53 eV, and its least direct gap is 1.57 eV. Here k is in the reciprocal axes of the conventional cell."]}, "run_times": {"this_calculation": ["r²SCANh single point with band energies (14 atoms, 18 k-points, bands at 3 k-points): 36 s on 16 vCPUs (AMD EPYC)."]}}